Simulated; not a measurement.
{"material": "GaN with Zn on 25% of the cation sites and Nb on 12.5% of the cation sites, stress-free", "wanted": "its permittivity, stiffness and piezoelectric constants", "series": ["GaN with 12 X on cation sites and 6 Nb on cation sites, in a cell of 48 formula units, stress-free: the element X changes", "GaN with 2n Zn on cation sites and n Nb on cation sites, in a cell of 48 formula units, stress-free: the number n changes", "GaN with 12 Zn on cation sites and 6 X on cation sites, in a cell of 48 formula units, stress-free: the element X changes"], "method": "Plane-wave PAW DFT in our DFT code, at 0 K, in a neutral periodic cell of 48 formula units, Ga30Zn12Nb6N48, with a smooth cutoff centred at 570 eV (510 in HSE06). Structures were searched with the learned potential PET-MAD, and relaxed on the forces of r²SCAN+rVV10. The cations are in one fixed quasi-random arrangement. The cell's a and c are relaxed, and it keeps its hexagonal shape. Values in r²SCAN, PBEsol, LDA and HSE06 are each relaxed again in that functional, on its own lattice. Gaps are between the last filled and the first empty level on four k-points that include Γ, after a search for lower electronic states. Optical permittivities and Born charges are by perturbation theory, on k-points that our DFT code refines. The ions' harmonic response, the stiffness and the Berry phases are by finite differences on a shifted 2×2×2 k-mesh, and in HSE06 on those four points.", "definitions": "Permittivities are relative and at fixed strain, stiffnesses are at fixed field, and piezoelectric constants are the proper ones. All are those of one domain, with no part from moving walls, hopping defects or a change of phase. Axis 3 is c, from a cation to the anion that it bonds along c, and the tensors are averaged about it. d33f = e33/C33 and e31f = e31 − e33·C13/C33 are a clamped film's, kt² = e33²/(e33² + ε₀·ε33·C33), and the sound speed is the longitudinal one at open circuit. The effective polar frequency is that at which one vibration with all the Born charges' strength would give the ions' part of the permittivity. The shifts are means along axis 3, for a field or a strain along it, and linearity is tested only there. Coordinations are Hoppe's effective ones.", "known_errors": ["Mean errors of r²SCAN+rVV10 against measurements at room temperature, with marks that were set beforehand: undoped wurtzites' stiffness, 5% on 15 values (mark 10%); undoped wurtzites' piezoelectric constants, 17% on 6 values (mark 20%); undoped wurtzites' static permittivity, 8% on 5 values (mark 15%); d33 in wurtzite alloys other than AlScN, 57% on 4 values (mark 30%), which misses; their gain in d33, 37% on 6 changes with doping (mark 50%); wurtzites' optical permittivity, 12% on 11 values (mark 10%) and 37% on 5 changes with doping (mark 50%), which misses.", "For GaN alone, the sizes were off by these amounts: static permittivity +0 to +1% (2 values); stiffness −2 to +5% (5 values); optical permittivity +1% (1 value).", "Most alloys' measured values are films' or resonators', and laboratories differ by up to about half, so that error may not all be the method's. Strained films, GaN's piezoelectric constants and hosts other than AlN, GaN and ZnO weren't checked against measurements.", "Against denser k-meshes, in three alloys, the semilocal permittivities, stiffnesses and e33 moved by 0.2% at most, and the shears' e by under 2%.", "In 8 polar cells VASP, along our DFT code's patterns of shifts, differed on average by 12.6% in the ions' part of ε33, 1.2% in e33 and 0.3% in C33.", "In 12 nitride alloys, the standard deviation between two or three quasi-random arrangements was 0 to 8% in e33, 1 to 12% in d33f and 0 to 5% in ε33."], "phases": {"wurtzite": {"static_permittivity_33": {"r²SCAN+rVV10": 13.88, "r²SCAN": 14.03, "PBEsol": 15.0, "LDA": 14.5, "HSE06": 13.56}, "static_permittivity_11": {"r²SCAN+rVV10": 11.6, "r²SCAN": 11.71, "PBEsol": 12.43, "LDA": 11.99, "HSE06": 11.24}, "optical_permittivity_33": {"r²SCAN+rVV10": 6.66, "r²SCAN": 6.61, "PBEsol": 7.41, "LDA": 7.32, "HSE06": 5.95}, "optical_permittivity_11": {"r²SCAN+rVV10": 6.28, "r²SCAN": 6.25, "PBEsol": 6.95, "LDA": 6.82, "HSE06": 5.69}, "e33_C_per_m2": {"r²SCAN+rVV10": 1.08, "r²SCAN": 0.98, "PBEsol": 1.08, "LDA": 1.2, "HSE06": 0.96}, "e31_C_per_m2": {"r²SCAN+rVV10": -0.39, "r²SCAN": -0.35, "PBEsol": -0.4, "LDA": -0.44, "HSE06": -0.32}, "e15_C_per_m2": {"r²SCAN+rVV10": -0.22, "r²SCAN": -0.19, "PBEsol": -0.21, "LDA": -0.24, "HSE06": -0.18}, "d33_pm_per_V": {"r²SCAN+rVV10": 5.2, "r²SCAN": 4.7, "PBEsol": 5.5, "LDA": 5.8, "HSE06": 4.5}, "d31_pm_per_V": {"r²SCAN+rVV10": -2.2, "r²SCAN": -2.0, "PBEsol": -2.4, "LDA": -2.5, "HSE06": -1.9}, "d15_pm_per_V": {"r²SCAN+rVV10": -3.0, "r²SCAN": -2.5, "PBEsol": -3.0, "LDA": -3.2, "HSE06": -2.3}, "d33f_pm_per_V": {"r²SCAN+rVV10": 3.62, "r²SCAN": 3.31, "PBEsol": 3.8, "LDA": 3.94, "HSE06": 3.25}, "e31f_C_per_m2": {"r²SCAN+rVV10": -0.78, "r²SCAN": -0.69, "PBEsol": -0.78, "LDA": -0.89, "HSE06": -0.65}, "thickness_coupling_kt2_percent": {"r²SCAN+rVV10": 3.1, "r²SCAN": 2.5, "PBEsol": 3.0, "LDA": 3.5, "HSE06": 2.5}, "C33_GPa": {"r²SCAN+rVV10": 300, "r²SCAN": 297, "PBEsol": 284, "LDA": 304, "HSE06": 295}, "C11_GPa": {"r²SCAN+rVV10": 296, "r²SCAN": 293, "PBEsol": 281, "LDA": 300, "HSE06": 297}, "C12_GPa": {"r²SCAN+rVV10": 132, "r²SCAN": 127, "PBEsol": 125, "LDA": 137, "HSE06": 126}, "C13_GPa": {"r²SCAN+rVV10": 107, "r²SCAN": 102, "PBEsol": 102, "LDA": 112, "HSE06": 102}, "C44_GPa": {"r²SCAN+rVV10": 74, "r²SCAN": 75, "PBEsol": 69, "LDA": 73, "HSE06": 78}, "sound_speed_along_c_km_per_s": {"r²SCAN+rVV10": 7.17, "r²SCAN": 7.14, "PBEsol": 6.98, "LDA": 7.14, "HSE06": 7.12}, "gap_eV": {"r²SCAN+rVV10": 1.08, "r²SCAN": 1.11, "PBEsol": 0.86, "LDA": 0.8, "HSE06": 2.08}, "lattice_constants_A": {"r²SCAN+rVV10": [3.233, 5.217], "r²SCAN": [3.241, 5.23], "PBEsol": [3.234, 5.222], "LDA": [3.204, 5.173], "HSE06": [3.244, 5.226]}, "what_explains_them_in_r²SCAN+rVV10": {"c_over_a": 1.614, "mean_u": 0.3785, "least_and_most_buckling_of_a_column_A": [0.53, 0.72], "volume_per_cation_site_A3": 23.61, "density_g_per_cm3": 6.017, "by_element": {"Ga": {"coordination": 3.9, "bond_A": 1.946, "bader_charge_e": 1.66, "born_charge_11_33_e": [2.77, 2.85], "shift_against_N_pm_per_MV_per_cm": 0.31, "shift_against_N_pm_per_percent_of_strain": 0.92}, "Nb": {"coordination": 3.9, "bond_A": 1.952, "bader_charge_e": 2.36, "born_charge_11_33_e": [4.05, 4.75], "shift_against_N_pm_per_MV_per_cm": 0.29, "shift_against_N_pm_per_percent_of_strain": 1.54}, "Zn": {"coordination": 3.9, "bond_A": 2.017, "bader_charge_e": 1.12, "born_charge_11_33_e": [1.92, 2.12], "shift_against_N_pm_per_MV_per_cm": 0.35, "shift_against_N_pm_per_percent_of_strain": 1.04}, "N": {"coordination": 3.9, "bond_A": 1.966, "bader_charge_e": -1.61, "born_charge_11_33_e": [-2.72, -2.91]}}, "largest_shear_stress_that_the_held_shape_leaves_GPa": 0.5, "effective_polar_frequency_11_33_per_cm": [511, 469], "ions'_part_of_the_permittivity_33": {"linear": 7.22, "between fields of ±1 MV/cm": 7.23}, "with_the_ions_clamped": {"e33_C_per_m2": -0.99, "C33_GPa": 415}, "ions'_part_of_e33_C_per_m2": {"linear": 2.07, "between strains of ±0.5%": 2.07}}}}, "changes": {"from": "GaN, stress-free", "the wurtzite phase's static permittivity along c": {"r²SCAN+rVV10": 3.34, "r²SCAN": 3.4, "PBEsol": 3.81, "LDA": 3.8, "HSE06": 3.28, "methods_agree_on_the_sign": "yes"}, "the wurtzite phase's e33, in C/m²": {"r²SCAN+rVV10": 0.29, "r²SCAN": 0.25, "PBEsol": 0.33, "LDA": 0.39, "HSE06": 0.19, "methods_agree_on_the_sign": "yes"}, "the wurtzite phase's d33 with its plane clamped, in pm/V": {"r²SCAN+rVV10": 1.66, "r²SCAN": 1.49, "PBEsol": 1.84, "LDA": 1.96, "HSE06": 1.33, "methods_agree_on_the_sign": "yes"}, "the wurtzite phase's thickness coupling kt², in %": {"r²SCAN+rVV10": 1.5, "r²SCAN": 1.1, "PBEsol": 1.5, "LDA": 1.8, "HSE06": 0.9, "methods_agree_on_the_sign": "yes"}, "the wurtzite phase's C33, in GPa": {"r²SCAN+rVV10": -104, "r²SCAN": -102, "PBEsol": -98, "LDA": -105, "HSE06": -106, "methods_agree_on_the_sign": "yes"}}, "r²SCAN+rVV10_structure_of_the_wurtzite_phase": {"cell_A": [[9.698, 0.0, 0.0], [0.0, 11.199, 0.0], [0.0, 0.0, 10.434]], "fractional_positions": {"Ga": "0.9969 0.9988 0.9908; 0.1662 0.2515 0.9944; 0.9935 0.0015 0.5041; 0.1684 0.2553 0.4986; 0.9937 0.1671 0.7537; 0.1587 0.4198 0.7562; 0.9975 0.6605 0.2448; 0.1699 0.9232 0.2456; 0.9974 0.4917 0.5024; 0.9878 0.6616 0.7564; 0.1625 0.9243 0.7589; 0.3378 0.1666 0.2546; 0.5028 0.4096 0.2536; 0.5022 0.2508 0.4956; 0.3351 0.4901 0.9960; 0.5092 0.7535 0.9888; 0.5013 0.9279 0.2555; 0.5060 0.9177 0.7556; 0.8265 0.2508 0.9915; 0.6623 0.1640 0.2510; 0.6642 0.0005 0.5006; 0.8276 0.2526 0.5029; 0.6708 0.1638 0.7544; 0.8307 0.4161 0.7527; 0.6664 0.4961 0.9931; 0.8282 0.9199 0.2524; 0.6691 0.4942 0.5043; 0.8301 0.7535 0.5030; 0.6729 0.6623 0.7556; 0.8315 0.9174 0.7553", "Nb": "0.9991 0.1692 0.2447; 0.1652 0.7521 0.4914; 0.3341 0.1674 0.7466; 0.3316 0.6651 0.2404; 0.3338 0.6665 0.7550; 0.6722 0.6649 0.2448", "Zn": "0.1604 0.4191 0.2545; 0.9978 0.4999 0.0018; 0.1564 0.7549 0.9922; 0.3368 0.9968 0.0015; 0.5064 0.2500 0.0009; 0.3398 0.0028 0.4992; 0.5080 0.4161 0.7573; 0.3348 0.4876 0.5022; 0.5085 0.7545 0.5020; 0.6674 0.0005 0.9995; 0.8394 0.4183 0.2524; 0.8405 0.7519 0.9912", "N": "0.9985 0.9995 0.1898; 0.1679 0.2426 0.1845; 0.9987 0.1664 0.4354; 0.1607 0.4155 0.4454; 0.9993 0.0028 0.6879; 0.1614 0.2514 0.6892; 0.9995 0.1691 0.9410; 0.1716 0.4126 0.9385; 0.0002 0.5046 0.1917; 0.1646 0.7529 0.2006; 0.9978 0.6672 0.4424; 0.1556 0.9162 0.4367; 0.9974 0.4996 0.6889; 0.1655 0.7554 0.6814; 0.0029 0.6632 0.9324; 0.1628 0.9228 0.9393; 0.3340 0.0021 0.1967; 0.4998 0.2481 0.1961; 0.3311 0.1738 0.4417; 0.5076 0.4156 0.4386; 0.3337 0.9972 0.6952; 0.5030 0.2442 0.6849; 0.3289 0.1699 0.9267; 0.5004 0.4195 0.9458; 0.3401 0.5013 0.1886; 0.5007 0.7538 0.1869; 0.3306 0.6684 0.4282; 0.5055 0.9175 0.4380; 0.3249 0.5071 0.6968; 0.5018 0.7456 0.6952; 0.3390 0.6625 0.9411; 0.5005 0.9116 0.9361; 0.6672 0.0003 0.1956; 0.8321 0.2430 0.1855; 0.6687 0.1662 0.4398; 0.8325 0.4142 0.4449; 0.6674 0.9987 0.6870; 0.8338 0.2490 0.6881; 0.6700 0.1671 0.9344; 0.8278 0.4131 0.9368; 0.6618 0.5027 0.1882; 0.8363 0.7530 0.1980; 0.6752 0.6608 0.4314; 0.8334 0.9173 0.4405; 0.6724 0.5033 0.6874; 0.8313 0.7517 0.6871; 0.6664 0.6625 0.9416; 0.8376 0.9199 0.9360"}}, "run_times": ["one phase's search with PET-MAD, and its r²SCAN+rVV10 relaxations in our DFT code, 2 runs (96 atoms): 92 to 253 s each on 8 vCPUs (AMD EPYC).", "r²SCAN+rVV10 relaxations and responses to fields and strains, for 1 phase, in our DFT code (96 atoms): 111 s on one H200.", "the phases relaxed again in r²SCAN, in our DFT code, with steps from PET-MAD (96 atoms): 91 s on 8 vCPUs (AMD EPYC).", "r²SCAN relaxations and responses to fields and strains, for 1 phase, in our DFT code (96 atoms): 71 s on one H200.", "the phases relaxed again in PBEsol, in our DFT code, with steps from PET-MAD (96 atoms): 71 s on 8 vCPUs (AMD EPYC).", "PBEsol relaxations and responses to fields and strains, for 1 phase, in our DFT code (96 atoms): 64 s on one H200.", "the phases relaxed again in LDA, in our DFT code, with steps from PET-MAD (96 atoms): 71 s on 8 vCPUs (AMD EPYC).", "LDA relaxations and responses to fields and strains, for 1 phase, in our DFT code (96 atoms): 58 s on one H200.", "HSE06 relaxations and responses to fields and strains, for 1 phase, in our DFT code (96 atoms): 205 s on one H200."]}